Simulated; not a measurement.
{"formula": "AgCuCl6", "space_group": "P-1", "property": "relaxed structure and formation energy", "method": {"name": "r²SCAN+rVV10", "program": "dft", "known_error": "On crystals of molecules or chains in our tests, it missed measured formation enthalpies by 0.07 eV per atom and volumes by 3% on average. Its competing phases and elements may have used any of our builds. Put on one zero, their energies agreed within 0.13 meV per atom in nine of ten, but about one magnetic run in fifty ended in another state."}, "notes": ["The hull is built from a list of measured and predicted phases of these elements, in the same method. Most of those were relaxed by a learned potential and then loosely by DFT, which in a few left the potential's cell as it was.", "In our tests the cohesive energies of 22 transition metals missed by 0.4 eV per atom on average, and a compound carries its elements' errors in proportion.", "A label such as Cl1 counts that element's sites, in the structure's order.", "The formation energy is relative to fcc Ag, fcc Cu and Cl₂ molecules.", "Our list of phases has no other structure of this formula, so none was compared.", "r²SCAN binds monovalent Cu in halides too weakly against divalent Cu and the metal, by 0.3 to 0.5 eV for each Cu atom in our tests against measurement. So it makes the real CuCl, CuBr and CuI unstable, and halides with less Cu too stable.", "Its gap is called direct or indirect in the zone of the magnetic cell, which is twice as large as the crystal's primitive cell and folds its bands.", "Without a U, the gap in r²SCAN+rVV10 of a compound with moments on an open d shell can be several times too narrow.", "r²SCAN+rVV10 can choose the wrong magnetic order, or give one to a crystal that really has none."], "values": {"formation_energy_eV_per_atom": -0.514, "energy_above_hull_meV_per_atom": 55, "cohesive_energy_eV_per_atom": 2.41, "band_gap_eV": 0.61, "gap_is_direct": false, "least_direct_gap_eV": 0.65, "density_g_per_cm3": 3.09, "volume_Å3_per_atom": 25.83, "magnetic_order": "antiferromagnetic", "kind_of_order_is_decided_in_this_method": true, "net_moment_μB_per_formula_unit": 0.0, "dimensions_of_bonding": 1, "is_polar": false, "nearest_neighbours_Å": {"Cl–Cl": 2.0, "Cu–Cl": 2.26, "Ag–Cl": 2.43}, "neighbours": {"Ag": "6 Cl (2 at 2.43, 2 at 2.45 and 2 at 3.23 Å)", "Cu": "6 Cl (2 at 2.26, 2 at 2.27 and 2 at 3.01 Å)", "Cl1": "1 Cu at 2.26 Å and 1 Ag at 2.43 Å (Cu–Cl–Ag 92°)", "Cl2": "1 Cu at 2.27 Å and 1 Ag at 2.45 Å (Cu–Cl–Ag 91°)", "Cl3": "1 Cl at 2.00 Å, 1 Cu at 3.01 Å and 1 Ag at 3.23 Å"}, "shortest_distances_of_other_pairs_Å": {"Ag–Cu": 3.38}, "lowest_mixture_of_other_formulas": [{"formula": "CuCl2", "space_group": "C2/m", "share_of_atoms": 0.375, "formation_energy_eV_per_atom": -0.804, "structure_is_from": "the Materials Project"}, {"formula": "Ag3Cl5", "space_group": "C2/m", "share_of_atoms": 0.333, "formation_energy_eV_per_atom": -0.621, "structure_is_by_analogy": true}, {"formula": "Cl2", "space_group": "Cmce", "share_of_atoms": 0.292, "formation_energy_eV_per_atom": -0.207, "structure_is_from": "the Materials Project"}], "energy_above_that_mixture_meV_per_atom": 55}, "structure": {"cell": {"a": 5.947, "b": 6.76, "c": 6.318, "alpha": 108.47, "beta": 113.03, "gamma": 101.07}, "sites": [["Ag", "1a", 0, 0, 0], ["Cu", "1c", 0, 0.5, 0], ["Cl", "2i", 0.0874, 0.2176, 0.7816], ["Cl", "2i", 0.2051, 0.7326, 0.8848], ["Cl", "2i", 0.4766, 0.3741, 0.549]], "relaxed_in": "r²SCAN+rVV10", "before_relaxation": {"source": "a calculated one from the Alexandria database", "space_group": "P-1", "cell": {"a": 6.688, "b": 6.93, "c": 7.419, "alpha": 114.61, "beta": 104.5, "gamma": 103.13}, "sites": [["Ag", "1a", 0, 0, 0], ["Cu", "1c", 0, 0.5, 0], ["Cl", "2i", 0.1358, 0.2324, 0.8454], ["Cl", "2i", 0.1626, 0.7066, 0.8721], ["Cl", "2i", 0.4408, 0.3558, 0.5022]]}}, "notes_on_the_results": {"notes": ["DFT reaches this structure both by itself and after a learned potential has taken the relaxation's first steps. No distortion of lower symmetry was looked for, except any that an order of spins or orbitals brings, so the crystal may be unstable against one.", "Through its 6 Cl, Ag shares edges with 2 Cu, and corners with 2 Cu. Through its 6 Cl, Cu shares edges with 2 Ag, and corners with 2 Ag.", "The strongest bonds, judged by their lengths, form chains and separate Cl₂ groups, and the shortest contact between those is Cu–Cl at 3.01 Å."]}, "run_times": {"relaxation_and_ground_state": ["The learned potential PET-MAD, first guess at the structure, which DFT may not use (8 atoms): 18 s on 4 vCPUs (Intel Xeon).", "r²SCAN+rVV10 single point, 3 runs (8 atoms): from 8 s (64 k-points, light settings) to 15 s (48 k-points, spin-polarised) on 4 vCPUs (Intel Xeon), summing to 35 s.", "r²SCAN+rVV10 single point, 30 runs (spin-polarised): from 5 s (8 atoms, 64 k-points, light settings) to 29 s (8 atoms, 288 k-points) on 16 vCPUs, summing to 5.5 min.", "r²SCAN+rVV10 relaxation, 9 runs (spin-polarised): from 9 s (8 atoms, 100 k-points, 2 steps) to 90 s (16 atoms, 60 k-points, 9 steps) on 16 vCPUs, summing to 5.1 min.", "r²SCAN+rVV10 single point (8 atoms, 100 k-points, spin-polarised, light settings): 72 s on 16 vCPUs (Intel Xeon).", "r²SCAN+rVV10 single point with band energies, 2 runs (16 atoms, 120 k-points, spin-polarised): 49 s (bands at 176 k-points) and 60 s (bands at 83 k-points) on 16 vCPUs.", "Together these used 3.7 vCPU-hours."]}}